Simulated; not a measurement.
{"formula": "Mn2Pd5Ge", "space_group": "Pbam", "property": "plasma frequency and Fermi velocity", "method": {"name": "r²SCAN", "program": "The DFT code and BoltzTraP2 26.3.1", "known_error": "In our tests on 28 metals, its plasma frequencies missed the measured ones by 13% in the median and were mostly too high, most of all in the magnets Fe and FeSn, at 1.7 and 2.6 times the measured."}, "notes": ["BoltzTraP2 interpolated the bands from 1020 irreducible k-points. The sums over the Fermi surface are at 300 K, without spin–orbit coupling. The plasma frequency is Drude's, unscreened. All electrons are taken to have one mean free path λ, which isn't calculated. Correlations that make electrons heavier are left out.", "These are the figures of the magnetic order that is given, and can change much with that order.", "The remaining notes are on the crystal's structure and ground state.", "r²SCAN can give a metal moments that are too large, or that the real one lacks, and can choose the wrong order."], "structure": {"cell": {"a": 5.443, "b": 10.662, "c": 4.084}, "sites": [["Mn", "4g", 0.1759, 0.1413, 0], ["Pd", "2b", 0, 0, 0.5], ["Pd", "4g", 0.1862, 0.394, 0], ["Pd", "4h", 0.0705, 0.7393, 0.5], ["Ge", "2d", 0, 0.5, 0.5]], "relaxed_in": "r²SCAN", "starting_structure": "a calculated one from the Alexandria database"}, "values": {"plasma_frequency_eV": 2.95, "rms_fermi_velocity_1e5_m_per_s": 4.92, "resistivity_times_mean_free_path_1e-16_ohm_m2": 30.1, "lowest_plasma_frequency_eV": 2.78, "highest_plasma_frequency_eV": 3.11, "resistivity_times_mean_free_path_along_best_axis_1e-16_ohm_m2": 27.5, "resistivity_times_mean_free_path_along_worst_axis_1e-16_ohm_m2": 36.3}, "ground_state": {"method": "r²SCAN", "program": "dft", "energy_above_hull_meV_per_atom": 0, "magnetic_order": "antiferromagnetic"}, "notes_on_the_results": {"notes": ["The plasma frequency is 3.11 eV along a, 2.96 along c and 2.78 along b, with a root mean square of 2.95. On their own k-mesh, these sums have 0.20 states per eV and atom at the Fermi level.", "The resistivity times λ is 27.5 × 10⁻¹⁶ Ω m² along a, 27.9 along c and 36.3 along b, with a harmonic mean of 30.1."]}, "run_times": {"this_property": ["r²SCAN single point with band energies, 11 runs (16 atoms, 378 k-points, spin-polarised): from 46 s (bands at 64 k-points) to 3.8 min (bands at 320 k-points) on 16 vCPUs, summing to 21 min.", "BoltzTraP2, band interpolation and Boltzmann transport, 4 runs (16 atoms, 14 bands): from 6 s (64 irreducible k-points) to 11 s (1,020 irreducible k-points) on 4 vCPUs (AMD EPYC), summing to 35 s.", "Together these used 5.5 vCPU-hours."]}}